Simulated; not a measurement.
{"formula": "Co2Pt", "space_group": "I4_1/amd", "property": "plasma frequency and Fermi velocity", "method": {"name": "r²SCAN", "program": "The DFT code and BoltzTraP2 26.3.1", "known_error": "In our tests on 28 metals, its plasma frequencies missed the measured ones by 13% in the median and were mostly too high, most of all in the magnets Fe and FeSn, at 1.7 and 2.6 times the measured."}, "notes": ["BoltzTraP2 interpolated the bands from 858 irreducible k-points. The sums over the Fermi surface are at 300 K, without spin–orbit coupling. The plasma frequency is Drude's, unscreened. All electrons are taken to have one mean free path λ, which isn't calculated. Correlations that make electrons heavier are left out.", "These are the figures of the magnetic order that is given, and can change much with that order.", "The remaining notes are on the crystal's structure and ground state.", "r²SCAN puts the magnetic metals Cr, Fe and Co too low in energy beside many of their compounds, so one that has been made can seem unstable, most of all where that element is among its competing phases.", "r²SCAN can give a metal moments that are too large, or that the real one lacks, and can choose the wrong order."], "values": {"plasma_frequency_eV": 5.22, "rms_fermi_velocity_1e5_m_per_s": 4.0, "resistivity_times_mean_free_path_1e-16_ohm_m2": 9.93, "lowest_plasma_frequency_eV": 4.82, "highest_plasma_frequency_eV": 5.41, "resistivity_times_mean_free_path_along_best_axis_1e-16_ohm_m2": 8.84, "resistivity_times_mean_free_path_along_worst_axis_1e-16_ohm_m2": 13.2, "spin_polarisation_of_current_percent": 39}, "structure": {"origin_choice": 2, "cell": {"a": 3.725, "c": 21.702}, "sites": [["Co", "8e", 0, 0.25, 0.1252], ["Co", "8e", 0, 0.25, 0.297], ["Pt", "8e", 0, 0.25, 0.7939]], "relaxed_in": "r²SCAN", "starting_structure": "a calculated one from the Alexandria database"}, "ground_state": {"method": "r²SCAN", "program": "dft", "energy_above_hull_meV_per_atom": 29, "magnetic_order": "ferromagnetic"}, "notes_on_the_results": {"notes": ["The plasma frequency is 5.41 eV in the ab plane and 4.82 along c, with a root mean square of 5.22.", "The resistivity times λ is 8.84 × 10⁻¹⁶ Ω m² in the ab plane and 13.2 along c, with a harmonic mean of 9.93.", "The mean plasma frequency is 4.35 eV for the majority spin and 2.88 eV for the minority spin, which add in squares. In these sums the two spins have 0.09 and 0.73 states per eV and atom, with root-mean-square velocities of 10.0 and 2.35 × 10⁵ m/s. With one relaxation time, the current's spin polarisation is 39%, in favour of the majority spin."]}, "run_times": {"this_property": ["r²SCAN single point with band energies, 13 runs (12 atoms, 675 k-points, spin-polarised): from 20 s (bands at 160 k-points) to 44 s (bands at 286 k-points) on 16 vCPUs (AMD EPYC), summing to 6.8 min.", "BoltzTraP2, band interpolation and Boltzmann transport, 4 runs (12 atoms): from 42 s (29 bands, 132 irreducible k-points) to 57 s (30 bands, 858 irreducible k-points) on 4 vCPUs (AMD EPYC), summing to 3.2 min.", "Together these used 2.0 vCPU-hours."]}}